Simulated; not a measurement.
{"material": "AlN with Sc on 50% of the cation sites, as a (0001) film at 0% biaxial strain", "wanted": "its permittivity, stiffness and piezoelectric constants", "series": ["AlN with n Sc on cation sites, in a cell of 48 formula units, as a film at 0% strain: the number n changes", "AlN with 24 Sc on cation sites, in a cell of 48 formula units, as a film: the strain changes"], "method": "Plane-wave PAW DFT in our DFT code, at 0 K, in a neutral periodic cell of 48 formula units, Al24Sc24N48, with a smooth cutoff centred at 570 eV (510 in HSE06). Structures were searched with the learned potential PET-MAD, and relaxed on the forces of r²SCAN+rVV10. The cations are in one fixed quasi-random arrangement. The film is a bulk cell with no surfaces, whose plane is held at this strain from the same composition's stress-free wurtzite phase (positive is tensile). Its height is free. Values in r²SCAN, PBEsol and LDA are each relaxed again in that functional, on its own lattice. Gaps are between the last filled and the first empty level on four k-points that include Γ, after a search for lower electronic states, and HSE06's are on the r²SCAN+rVV10 structures. Optical permittivities and Born charges are by perturbation theory, on k-points that our DFT code refines. The ions' harmonic response, the stiffness and the Berry phases are by finite differences on the k-point (¼, ¼, ¼).", "definitions": "Permittivities are relative and at fixed strain, stiffnesses are at fixed field, and piezoelectric constants are the proper ones. All are those of one domain, with no part from moving walls, hopping defects or a change of phase. Axis 3 is c, from a cation to the anion that it bonds along c, and the tensors are averaged about it. d33f = e33/C33 and e31f = e31 − e33·C13/C33 are a clamped film's, kt² = e33²/(e33² + ε₀·ε33·C33), and the sound speed is the longitudinal one at open circuit. Stiffnesses are the slopes of the stress in the strained state, and C13 is that of σ3. The effective polar frequency is that at which one vibration with all the Born charges' strength would give the ions' part of the permittivity. The shifts are means along axis 3, for a field or a strain along it, and linearity is tested only there. Coordinations are Hoppe's effective ones.", "known_errors": ["Mean errors of r²SCAN+rVV10 against measurements at room temperature, with marks that were set beforehand: undoped wurtzites' stiffness, 5% on 15 values (mark 10%); undoped wurtzites' piezoelectric constants, 17% on 6 values (mark 20%); undoped wurtzites' static permittivity, 8% on 5 values (mark 15%); AlScN's stiffness, 5% on 14 values (mark 10%) and 8% on 6 changes with doping (mark 50%); AlScN's piezoelectric constants e, 10% on 11 values (mark 20%) and 22% on 2 changes with doping (mark 50%); AlScN's piezoelectric constants d, 13% on 7 values (mark 30%); d33 in wurtzite alloys other than AlScN, 57% on 4 values (mark 30%), which misses; their gain in d33, 37% on 6 changes with doping (mark 50%); AlN alloys' coupling, 36% on 7 values (mark 30%) and 65% on 2 changes with doping (mark 50%), which misses; AlN alloys' sound speed, 6% on 5 values (mark 7%) and 20% on 3 changes with doping (mark 50%); AlN alloys' static permittivity, 19% on 8 values (mark 20%); wurtzites' optical permittivity, 12% on 11 values (mark 10%) and 37% on 5 changes with doping (mark 50%), which misses.", "For AlN and its alloys alone, the sizes were off by these amounts: static permittivity −35 to +15% (9 values); constants e −13 to +24% (14 values); constants d −22 to +28% (9 values); coupling −4 to +94% (7 values); stiffness −16 to +14% (19 values); optical permittivity −6 to −3% (3 values).", "Most alloys' measured values are films' or resonators', and laboratories differ by up to about half, so that error may not all be the method's. Strained films, GaN's piezoelectric constants and hosts other than AlN, GaN and ZnO weren't checked against measurements.", "Against denser k-meshes, in three alloys, the semilocal permittivities, stiffnesses and e33 moved by 0.2% at most, and the shears' e by under 2%.", "In 8 polar cells VASP, along our DFT code's patterns of shifts, differed on average by 12.6% in the ions' part of ε33, 1.2% in e33 and 0.3% in C33.", "In 12 nitride alloys, the standard deviation between two or three quasi-random arrangements was 0 to 8% in e33, 1 to 12% in d33f and 0 to 5% in ε33."], "phases": {"wurtzite": {"static_permittivity_33": {"r²SCAN+rVV10": 18.17, "r²SCAN": 17.02}, "static_permittivity_11": {"r²SCAN+rVV10": 10.24, "r²SCAN": 10.25}, "optical_permittivity_33": {"r²SCAN+rVV10": 5.72, "r²SCAN": 5.65}, "optical_permittivity_11": {"r²SCAN+rVV10": 5.36, "r²SCAN": 5.32}, "e33_C_per_m2": {"r²SCAN+rVV10": 3.94, "r²SCAN": 3.6}, "e31_C_per_m2": {"r²SCAN+rVV10": -0.94, "r²SCAN": -0.85}, "e15_C_per_m2": {"r²SCAN+rVV10": -0.12, "r²SCAN": -0.12}, "d33f_pm_per_V": {"r²SCAN+rVV10": 31.93, "r²SCAN": 27.74}, "e31f_C_per_m2": {"r²SCAN+rVV10": -5.43, "r²SCAN": -4.69}, "thickness_coupling_kt2_percent": {"r²SCAN+rVV10": 43.9, "r²SCAN": 39.8}, "C33_GPa": {"r²SCAN+rVV10": 124, "r²SCAN": 130}, "C11_GPa": {"r²SCAN+rVV10": 287, "r²SCAN": 285}, "C12_GPa": {"r²SCAN+rVV10": 167, "r²SCAN": 159}, "C13_GPa": {"r²SCAN+rVV10": 141, "r²SCAN": 138}, "C44_GPa": {"r²SCAN+rVV10": 118, "r²SCAN": 113}, "sound_speed_along_c_km_per_s": {"r²SCAN+rVV10": 7.96, "r²SCAN": 7.91}, "gap_eV": {"r²SCAN+rVV10": 2.78, "r²SCAN": 3.04, "HSE06": 3.6}, "lattice_constants_A": {"r²SCAN+rVV10": [3.385, 4.816], "r²SCAN": [3.377, 4.88]}, "no_value": {"PBEsol": "Its stress-free polar phase wasn't found, so the film has no plane.", "LDA": "Its stress-free polar phase wasn't found, so the film has no plane."}, "what_explains_them_in_r²SCAN+rVV10": {"c_over_a": 1.423, "mean_u": 0.4208, "least_and_most_buckling_of_a_column_A": [0.19, 0.52], "volume_per_cation_site_A3": 23.89, "density_g_per_cm3": 3.474, "by_element": {"Al": {"coordination": 3.9, "bond_A": 1.914, "bader_charge_e": 2.49, "born_charge_11_33_e": [2.7, 2.88], "shift_against_N_pm_per_MV_per_cm": 0.4, "shift_against_N_pm_per_percent_of_strain": 1.66}, "Sc": {"coordination": 4.1, "bond_A": 2.097, "bader_charge_e": 1.88, "born_charge_11_33_e": [3.04, 3.32], "shift_against_N_pm_per_MV_per_cm": 0.64, "shift_against_N_pm_per_percent_of_strain": 2.46}, "N": {"coordination": 3.8, "bond_A": 1.985, "bader_charge_e": -2.19, "born_charge_11_33_e": [-2.87, -3.1]}}, "mean_stress_in_the_plane_GPa": 0.0, "effective_polar_frequency_11_33_per_cm": [593, 400], "ions'_part_of_the_permittivity_33": {"linear": 12.46, "between fields of ±1 MV/cm": 12.47}, "with_the_ions_clamped": {"e33_C_per_m2": -0.36, "C33_GPa": 317}, "ions'_part_of_e33_C_per_m2": {"linear": 4.31, "between strains of ±0.5%": 4.31}}}}, "changes": {"from": "AlN with Sc on 50% of the cation sites, stress-free", "the wurtzite phase's static permittivity along c": {"r²SCAN+rVV10": 0.0, "r²SCAN": 0.0, "methods_agree_on_the_sign": "too close to tell"}, "the wurtzite phase's e33, in C/m²": {"r²SCAN+rVV10": 0.0, "r²SCAN": 0.0, "methods_agree_on_the_sign": "too close to tell"}, "the wurtzite phase's d33 with its plane clamped, in pm/V": {"r²SCAN+rVV10": 0.0, "r²SCAN": 0.03, "methods_agree_on_the_sign": "too close to tell"}, "the wurtzite phase's thickness coupling kt², in %": {"r²SCAN+rVV10": 0.0, "r²SCAN": 0.0, "methods_agree_on_the_sign": "too close to tell"}, "the wurtzite phase's C33, in GPa": {"r²SCAN+rVV10": 0, "r²SCAN": 0, "methods_agree_on_the_sign": "too close to tell"}}, "r²SCAN+rVV10_structure_of_the_wurtzite_phase": {"cell_A": [[10.154, 0.0, 0.0], [0.0, 11.725, 0.0], [0.0, 0.0, 9.632]], "fractional_positions": {"Al": "0.9943 0.0057 0.0048; 0.1649 0.2421 0.0033; 0.9968 0.0120 0.5057; 0.1500 0.2547 0.5080; 0.9940 0.1746 0.7599; 0.1553 0.4096 0.7596; 0.9918 0.6639 0.2629; 0.9899 0.4919 0.5140; 0.9942 0.6590 0.7473; 0.3383 0.1771 0.2667; 0.5033 0.4112 0.2663; 0.5135 0.2501 0.5096; 0.5134 0.9218 0.2610; 0.5078 0.9212 0.7504; 0.8334 0.2511 0.0004; 0.6727 0.0064 0.5106; 0.8336 0.2500 0.5128; 0.6744 0.1681 0.7568; 0.8292 0.4130 0.7551; 0.6646 0.4924 0.0038; 0.8332 0.9118 0.2675; 0.6793 0.4985 0.5085; 0.8320 0.7383 0.5083; 0.6774 0.6600 0.7613", "Sc": "0.9970 0.1651 0.2433; 0.1579 0.4114 0.2388; 0.9909 0.4967 0.9854; 0.1580 0.7522 0.9986; 0.1607 0.9241 0.2434; 0.1519 0.7509 0.4907; 0.1636 0.9246 0.7447; 0.3387 0.0096 0.0024; 0.5006 0.2540 0.9912; 0.3409 0.0056 0.4853; 0.3298 0.1725 0.7303; 0.5081 0.4194 0.7325; 0.3345 0.4922 0.9938; 0.5038 0.7517 0.9865; 0.3349 0.6669 0.2499; 0.3247 0.4875 0.4904; 0.5151 0.7515 0.5010; 0.3282 0.6653 0.7369; 0.6789 0.9992 0.9915; 0.6660 0.1634 0.2470; 0.8280 0.4176 0.2498; 0.8407 0.7534 0.9945; 0.6706 0.6643 0.2389; 0.8390 0.9168 0.7284", "N": "0.9797 0.9945 0.2032; 0.1791 0.2362 0.2004; 0.9926 0.1705 0.4591; 0.1409 0.4098 0.4556; 0.0008 0.0227 0.7002; 0.1442 0.2571 0.7032; 0.9973 0.1686 0.9615; 0.1605 0.3993 0.9624; 0.9922 0.5131 0.1995; 0.1519 0.7459 0.2290; 0.9830 0.6508 0.4619; 0.1531 0.9297 0.4642; 0.9951 0.4938 0.7172; 0.1483 0.7480 0.7121; 0.9998 0.6642 0.9410; 0.1580 0.9305 0.9749; 0.3539 0.0131 0.2322; 0.4915 0.2561 0.2141; 0.3325 0.1899 0.4715; 0.5195 0.4112 0.4707; 0.3468 0.9946 0.7063; 0.5180 0.2445 0.7088; 0.3227 0.1760 0.9447; 0.5105 0.4229 0.9457; 0.3426 0.4894 0.2294; 0.5011 0.7648 0.2157; 0.3342 0.6663 0.4772; 0.5225 0.9249 0.4586; 0.3142 0.4879 0.7148; 0.5201 0.7526 0.7239; 0.3294 0.6655 0.9650; 0.5042 0.9219 0.9461; 0.6759 0.9865 0.2108; 0.8313 0.2518 0.1950; 0.6735 0.1668 0.4651; 0.8326 0.4102 0.4683; 0.6627 0.0091 0.7099; 0.8325 0.2515 0.7107; 0.6791 0.1716 0.9567; 0.8168 0.4071 0.9537; 0.6499 0.4904 0.2006; 0.8463 0.7564 0.2141; 0.6808 0.6551 0.4554; 0.8361 0.9152 0.4728; 0.6847 0.5065 0.7034; 0.8337 0.7352 0.7070; 0.6742 0.6513 0.9635; 0.8519 0.9222 0.9409"}}, "run_times": ["one phase's search with PET-MAD, and its r²SCAN+rVV10 relaxations in our DFT code (96 atoms): 191 s on 4 vCPUs (AMD EPYC).", "one phase's search with PET-MAD, and its r²SCAN+rVV10 relaxations in our DFT code (96 atoms): 192 s on 8 vCPUs (AMD EPYC).", "one phase's r²SCAN+rVV10 relaxations in our DFT code as a clamped film, with starts and steps from PET-MAD (96 atoms): 182 s on 4 vCPUs (AMD EPYC).", "r²SCAN+rVV10 relaxations and responses to fields and strains, for 1 phase, in our DFT code (96 atoms): 1,224 s on 8 vCPUs (AMD EPYC).", "the phases relaxed again in r²SCAN, in our DFT code, with steps from PET-MAD (96 atoms): 224 s on 4 vCPUs (AMD EPYC).", "r²SCAN relaxations and responses to fields and strains, for 1 phase, in our DFT code (96 atoms): 766 s on 8 vCPUs (AMD EPYC).", "the phases relaxed again in PBEsol, in our DFT code, with steps from PET-MAD (96 atoms): 152 s on 4 vCPUs (AMD EPYC).", "the phases relaxed again in LDA, in our DFT code, with steps from PET-MAD (96 atoms): 135 s on 4 vCPUs (AMD EPYC).", "HSE06 single points in our DFT code, with a search for lower electronic states (96 atoms): 12 s on one H200."]}